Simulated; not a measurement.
{"formula": "Sr2InSi2", "space_group": "P4/mbm", "property": "Bader charges", "method": {"name": "r²SCAN, with Bader's analysis of the density", "program": "our DFT code", "known_error": "In our tests on over 100 crystals, our DFT code's and VASP's mean charges of an element differed by 0.01 e in the median, and by about 0.3 e at most, in perchlorates, where our DFT code's match a calculation with all the electrons."}, "notes": ["A Bader charge is not an oxidation state: in a salt it's usually smaller, and in an alloy it also counts how the atoms share the space.", "Our own script averages the atoms' charges, and gives any maximum of the density on a bond between two like atoms of a non-metal or metalloid to those atoms.", "Electrons between the atoms, as in an electride, count as an atom's unless the density has a maximum there."], "values": {"mean_charges_e": {"Sr": 1.31, "In": -0.38, "Si": -1.12}, "mean_basin_volumes_Å3": {"Sr": 20.0, "In": 33.2, "Si": 29.7}}, "structure": {"cell": {"a": 7.431, "c": 4.804}, "sites": [["Sr", "4g", 0.1782, 0.6782, 0], ["In", "2b", 0, 0, 0.5], ["Si", "4h", 0.3875, 0.8875, 0.5]], "relaxed_in": "r²SCAN", "starting_structure": "a calculated one from the Alexandria database"}, "ground_state": {"method": "r²SCAN", "program": "our DFT code", "energy_above_hull_meV_per_atom": 95, "magnetic_order": "none"}, "run_times": {"this_property": ["Our DFT code, r²SCAN single point with Bader charges (10 atoms, 320 k-points): 30 s on 4 vCPUs (Intel Xeon)."]}}